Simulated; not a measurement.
{"material": "amorphous Ta₆₂Si₃₈ oxide", "family": "optical oxide films and glasses", "design": {"base": "Ta", "second": "Si", "second_percent": 38, "third": null, "third_percent": 0, "fourth": null, "fourth_percent": 0}, "nominal_atomic_percent": {"O": 69.79, "Si": 11.48, "Ta": 18.73}, "method": "One cell of this glass, which learned potentials quenched from the melt and DFT then relaxed. One cell's values scatter about the glass's. Springs kept the hot anions from pairing. So fast a quench leaves more disorder than a real glass has, and the composition may really crystallise or unmix. VASP then calculated the cells in r²SCAN+rVV10 at one k-point, without spin. A cell counts as relaxed if no force is over 0.15 eV/Å. A learned potential proposes how the ions follow a strain or a field, and directions in which it slides are pinned. That can leave one cell's modulus a fifth too high. The moduli are Voigt's averages, an upper bound. Neighbours are counted within 1.32 times the cation's usual distance to its three nearest anions, and their means are over the cations. The mean bond length averages each kind of bond's median. The formation energy is from the elements' crystals and molecules, whose runs had their own cutoff and k-meshes, with no correction. The electrons' responses are plain r²SCAN's. The spectrum is of independent electrons on a finer mesh, with the empty bands raised by HSE06's shift. Tauc's line is fitted where α is 30,000 to 200,000 per cm, and no gap is given where it ends well below the cells' lowest transitions. The index is at 633 nm, from ε∞ in a finite field, with that spectrum's dispersion.", "check_against_measurements": {"summary": "Against measurements on dense films and bulk glasses of oxides and oxynitrides, this method's mean error, and its root-mean-square error in a change, were: density 1% low and 5% (45 cases); Young's modulus 18% low and 21% (29 cases); index 1% high and 3% (34 cases); dielectric constant κ 3% low and 37% (76 cases); Tauc gap 13% low and 23% (31 cases, and 1 with no value). Over amorphous materials of all sorts, they were 1% high and 2% for 50 bond lengths, and 1% high and 13% for 53 coordination numbers. No formation energy or thermal conductivity was compared.", "properties": {"density": {"bar": "met", "least_change_taken_as_resolved": "12%"}, "Young's modulus": {"bar": "missed, with an error in a change of 21% (23% among films), against a bar of 11% and 64% for predicting no change", "least_change_taken_as_resolved": "26%"}, "refractive index": {"bar": "missed, with an error in a change of 4.1% among films, against a bar of 3.5% and 19% for predicting no change", "least_change_taken_as_resolved": "7%"}, "dielectric constant κ": {"bar": "missed, with an error in a change of 37% (45% among films), against a bar of 15% and 90% for predicting no change", "least_change_taken_as_resolved": "57%"}, "Tauc gap": {"bar": "missed, with an error in a change of 23%, against a bar of 9% and 39% for predicting no change", "least_change_taken_as_resolved": "26%"}, "mean bond length": {"bar": "missed, with an error in a change of 2.7% among films, against a bar of 2% and 22% for predicting no change", "least_change_taken_as_resolved": "4%"}, "mean coordination number": {"bar": "missed, with an error in a change of 13% (15% among films), against a bar of 10% and 69% for predicting no change", "least_change_taken_as_resolved": "17%"}}}, "atoms_in_the_cell": {"O": 67, "Si": 11, "Ta": 18}, "density_g_per_cm3": 5.909, "youngs_modulus_gpa": 85.175, "mean_coordination": 4.862, "mean_bond_length_angstrom": 1.842, "formation_energy_ev_per_atom": -2.982, "static_dielectric_constant": 13.049, "refractive_index": 1.919, "tauc_gap_ev": 4.752, "bulk_modulus_gpa": 65.112, "shear_modulus_gpa": 33.22, "electronic_dielectric_constant": 3.556, "hse06_gap_between_levels_at_gamma_ev": 4.681, "failures": [], "structure_from_the_learned_potential": {"cubic_cell_side_angstrom": 10.964, "positions_angstrom": {"O": [[9.191, 1.156, 7.426], [7.561, 6.818, 10.723], [4.279, 7.102, 9.357], [8.527, 1.272, 10.086], [4.579, 6.971, 3.357], [3.114, 2.079, 8.79], [1.117, 5.389, 8.835], [2.537, 8.933, 3.576], [8.412, 7.61, 3.587], [0.66, 2.521, 4.034], [8.841, 8.96, 9.553], [6.483, 8.204, 1.925], [5.351, 0.887, 4.205], [7.064, 1.837, 1.527], [2.561, 1.628, 0.601], [7.265, 10.214, 3.669], [3.462, 2.296, 3.208], [0.56, 2.759, 8.627], [4.912, 9.248, 4.59], [7.67, 10.315, 0.861], [9.477, 8.386, 1.198], [4.9, 9.271, 7.848], [10.29, 9.843, 7.564], [5.017, 0.26, 1.658], [6.371, 3.293, 3.724], [5.395, 1.449, 10.138], [8.997, 6.646, 5.927], [1.997, 4.676, 5.063], [7.177, 10.539, 8.608], [1.391, 0.397, 7.744], [5.384, 5.972, 0.947], [0.227, 8.07, 9.745], [3.305, 5.303, 7.609], [5.537, 6.333, 6.02], [10.466, 6.056, 0.777], [1.474, 9.424, 5.917], [9.757, 1.88, 1.907], [6.854, 5.619, 8.453], [10.757, 10.86, 10.049], [2.504, 4.085, 10.603], [4.738, 3.087, 1.196], [6.527, 10.489, 6.147], [1.496, 9.07, 1.045], [1.946, 2.516, 6.401], [9.882, 10.199, 3.229], [7.207, 8.194, 7.266], [2.218, 6.772, 10.894], [2.787, 9.38, 9.381], [10.511, 3.618, 6.047], [9.59, 6.009, 9.214], [1.161, 3.796, 1.933], [10.199, 5.609, 3.675], [10.018, 3.599, 10.822], [10.853, 7.975, 4.357], [1.781, 6.741, 2.41], [8.967, 3.746, 8.137], [4.781, 3.905, 5.615], [3.186, 7.238, 5.442], [8.943, 1.94, 4.667], [7.385, 3.97, 10.912], [3.918, 8.15, 1.296], [5.228, 9.414, 10.372], [1.16, 0.358, 2.918], [0.017, 0.182, 5.288], [6.893, 2.309, 6.294], [7.501, 4.559, 5.787], [4.721, 4.423, 9.719]], "Si": [[5.996, 10.454, 4.635], [9.566, 6.936, 4.463], [1.774, 1.978, 7.919], [4.284, 8.712, 9.234], [1.013, 3.402, 5.408], [2.388, 7.702, 1.228], [5.178, 7.278, 1.865], [6.316, 3.497, 5.341], [3.822, 8.131, 4.262], [0.526, 10.486, 6.714], [6.443, 9.612, 7.478]], "Ta": [[1.936, 2.04, 2.313], [6.024, 10.921, 0.167], [1.1, 9.536, 10.217], [0.831, 9.567, 4.114], [6.364, 5.387, 10.32], [8.118, 9.09, 2.361], [8.555, 2.471, 0.474], [3.904, 2.699, 10.465], [9.12, 10.717, 8.87], [5.449, 2.034, 2.641], [7.211, 6.347, 6.766], [3.662, 5.435, 5.87], [10.473, 4.313, 9.147], [2.849, 5.581, 9.543], [0.408, 5.478, 2.208], [8.774, 2.718, 6.546], [9.351, 7.414, 10.489], [10.16, 1.126, 3.598]]}}, "structure_relaxed_by_dft": {"cubic_cell_side_angstrom": 10.923, "positions_angstrom": {"O": [[9.15, 1.176, 7.427], [7.517, 6.835, 10.681], [4.425, 7.013, 9.429], [8.36, 1.258, 10.073], [4.513, 6.929, 3.375], [3.112, 2.044, 8.718], [1.123, 5.401, 8.745], [2.54, 8.931, 3.559], [8.343, 7.589, 3.702], [0.62, 2.508, 3.997], [8.803, 8.945, 9.558], [6.467, 8.149, 1.979], [5.258, 0.885, 4.216], [7.013, 1.83, 1.481], [2.532, 1.56, 0.552], [7.236, 10.232, 3.661], [3.409, 2.242, 3.182], [0.552, 2.741, 8.578], [4.919, 9.201, 4.596], [7.732, 10.257, 0.911], [9.457, 8.258, 1.27], [4.923, 9.149, 7.84], [10.205, 9.789, 7.535], [5.069, 0.236, 1.6], [6.356, 3.246, 3.659], [5.399, 1.476, 10.062], [9.062, 6.551, 5.969], [1.97, 4.658, 5.043], [7.122, 10.494, 8.62], [1.365, 0.341, 7.773], [5.351, 5.936, 0.989], [0.251, 8.118, 9.732], [3.34, 5.293, 7.579], [5.53, 6.327, 5.977], [10.462, 5.994, 0.717], [1.452, 9.37, 5.909], [9.678, 1.906, 1.897], [6.828, 5.622, 8.398], [10.675, 10.883, 10.028], [2.455, 4.05, 10.535], [4.663, 3.066, 1.194], [6.498, 10.482, 6.149], [1.485, 9.087, 1.017], [1.9, 2.431, 6.338], [9.832, 10.137, 3.223], [7.257, 8.185, 7.199], [2.231, 6.76, 10.84], [2.853, 9.264, 9.395], [10.464, 3.627, 6.036], [9.566, 6.025, 9.153], [1.185, 3.786, 1.904], [10.126, 5.566, 3.628], [9.997, 3.576, 10.754], [10.834, 7.914, 4.333], [1.766, 6.752, 2.39], [8.907, 3.765, 8.114], [4.744, 3.903, 5.532], [3.151, 7.255, 5.469], [8.886, 1.939, 4.661], [7.328, 4.019, 10.854], [3.912, 8.148, 1.302], [5.31, 9.391, 10.369], [1.109, 0.34, 2.896], [10.92, 0.182, 5.278], [6.837, 2.309, 6.262], [7.472, 4.54, 5.716], [4.686, 4.376, 9.673]], "Si": [[5.968, 10.437, 4.637], [9.552, 6.878, 4.479], [1.758, 1.939, 7.875], [4.362, 8.637, 9.268], [0.994, 3.379, 5.373], [2.375, 7.715, 1.204], [5.147, 7.253, 1.895], [6.277, 3.479, 5.269], [3.796, 8.122, 4.274], [0.495, 10.425, 6.697], [6.44, 9.565, 7.453]], "Ta": [[1.893, 2.011, 2.258], [6.148, 0.006, 0.109], [1.137, 9.596, 10.147], [0.818, 9.53, 4.097], [6.277, 5.447, 10.267], [8.106, 9.04, 2.41], [8.482, 2.529, 0.453], [3.89, 2.663, 10.399], [9.079, 10.697, 8.854], [5.381, 1.97, 2.609], [7.22, 6.328, 6.717], [3.653, 5.444, 5.826], [10.448, 4.316, 9.083], [2.847, 5.547, 9.505], [0.419, 5.462, 2.187], [8.715, 2.735, 6.518], [9.329, 7.393, 10.462], [10.09, 1.128, 3.573]]}}, "run_times": ["melt and quench on the learned potential PET-MAD-S 1.6 (with VASP's single points, to correct its pressure), 6 runs (96 atoms): 4,635 to 9,447 s each on 4 vCPUs (AMD EPYC).", "r²SCAN+rVV10 relaxation in VASP, 6 runs (96 atoms): 277 to 1,015 s each on 16 vCPUs (AMD EPYC, Intel Xeon).", "r²SCAN response to a field in VASP, 4 runs (96 atoms): 1,302 to 2,340 s each on 16 vCPUs (AMD EPYC, Intel Xeon).", "r²SCAN+rVV10 force constants in VASP, 4 runs (96 atoms): 467 to 1,002 s each on 16 vCPUs (AMD EPYC, Intel Xeon).", "r²SCAN+rVV10 elastic constants in VASP, 6 runs (96 atoms): 687 to 1,251 s each on 16 vCPUs (AMD EPYC, Intel Xeon).", "HSE06 levels in VASP, 4 runs (96 atoms): 182 to 342 s each on 16 vCPUs (AMD EPYC, Intel Xeon).", "r²SCAN optical spectrum in VASP, 4 runs (96 atoms): 544 to 1,192 s each on 16 vCPUs (AMD EPYC, Intel Xeon).", "r²SCAN response to a field in VASP (again, by damped steps, as the Born charges had missed their sum rule), 2 runs (96 atoms): 2,467 to 3,139 s each on 16 vCPUs (AMD EPYC, Intel Xeon)."]}